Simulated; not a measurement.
{"formula": "Cd4Te3S", "space_group": "Pmn2_1", "property": "large polarons", "method": {"name": "r²SCAN+rVV10, by Fröhlich's model and Feynman's solution of it, from the band masses, the Born charges and the vibrations at Γ, with the response to a field in r²SCAN", "program": "dft", "known_error": "In our tests on six simple semiconductors and halides, the electrons' coupling lay within 20% of the value that follows from measurements in five (listed by Devreese, arXiv:cond-mat/0004497) and was half of it in CuCl (whose measured phonon we took from memory), and holes, edges of d or f bands and compounds of Pb, Bi or Po weren't tested."}, "notes": ["Spin–orbit coupling is left out. Where an edge is made of the levels of Te, other than s levels, it can change that carrier's mass severalfold, and the other values change with the mass.", "Masses are in electron masses, at the polar phonons' energy from each band edge, and α is the Fröhlich coupling. The model leaves out short-range forces, which can trap a carrier whatever its α.", "The remaining notes are on the crystal's structure and ground state.", "The gap in r²SCAN+rVV10 is typically 20 to 30% too narrow, by our tests.", "With spin–orbit coupling a gap in r²SCAN+rVV10 is usually too narrow, so it needn't be nearer the real one than the gap without."], "caution": "Some of these results are doubtful; see the notes after them.", "structure": {"cell": {"a": 8.967, "b": 7.758, "c": 7.35}, "sites": [["Cd", "2a", 0, 0.1373, 0], ["Cd", "2a", 0, 0.8262, 0.4629], ["Cd", "4b", 0.2339, 0.6756, 0.0019], ["Te", "2a", 0, 0.1593, 0.6167], ["Te", "4b", 0.248, 0.3298, 0.1184], ["S", "2a", 0, 0.8284, 0.1166]], "relaxed_in": "r²SCAN+rVV10", "starting_structure": "a calculated one from the Alexandria database"}, "values": {"electron_frohlich_coupling": 0.36, "electron_polaron_binding_meV": 8.6, "electron_polaron_mass_m_e": 0.11, "hole_frohlich_coupling": 0.859, "hole_polaron_binding_meV": 21, "hole_polaron_mass_m_e": 0.67, "mean_longitudinal_polar_phonon_meV": 24}, "ground_state": {"method": "r²SCAN+rVV10", "program": "dft", "energy_above_hull_meV_per_atom": 14, "magnetic_order": "none"}, "notes_on_the_results": {"notes": ["ε∞ is 6.90 and ε₀ is 10.1, and 1/ε∞ − 1/ε₀, as a mean over directions, is 0.0458. The longitudinal polar modes that screen most lie between 20 and 34 meV.", "Electrons, at Γ: the conductivity mass is 0.11, and α uses ⟨√m⟩² = 0.11. Summed over the polar modes, α is 0.36, and with a mean phonon of 24 meV the length √(ħ/2mω) is 38.9 Å. The polaron is bound by 8.6 meV, and its mass is 0.11.", "Holes, at Γ: the conductivity mass is 0.54, and α uses ⟨√m⟩² = 0.60. Summed over the polar modes, α is 0.86, and with a mean phonon of 24 meV the length √(ħ/2mω) is 16.4 Å. The polaron is bound by 20.6 meV, and its mass is 0.67. With the band's anisotropy, the coupling adds to the polaron's mass, to first order, as α = 1.26 would in a round band. By direction and band, the masses run from about 0.10 to 1.6 or more, so one mass stands for them only roughly.", "Each band within 0.12 eV of an edge is calculated out to 0.4 Å⁻¹ from it, and interpolated smoothly between the calculated directions. The conductivity mass is from the carriers' mean squared speed in those bands, by Boltzmann's weights. Their kT is set to two fifths of the phonons' energy, so that a parabolic band's current would be carried at that energy.", "For the coupling and the range of masses, a band is taken as a parabola in each direction, which understates α and the polaron's mass where it flattens further out. Where it doesn't reach the phonons' energy, the parabola is fitted where it comes nearest to that, and is rough. In the coupling, a split-off band counts by its Boltzmann factor at 300 K, or is left out if it's over 0.04 eV away and flat in some direction. A polaron's mass is the conductivity mass times the factor that Feynman's whole solution gives for the ellipsoid that best fits its band.", "With so narrow a calculated gap, ε∞ and a light band's mass can be far off, and the polarons' values with them.", "The remaining notes are on the crystal's structure and ground state.", "The ground state's band edges weren't searched for again with spin–orbit coupling, so its gap with that may be too wide."]}, "run_times": {"this_property": ["r²SCAN+rVV10 finite-difference Γ-point phonons with their ground state (16 atoms, 54 k-points): 4.6 min on 16 vCPUs (AMD EPYC).", "r²SCAN DFPT permittivity and Born charges with their ground state (16 atoms, 54 k-points, 250-point k-mesh for the density and further k-points of its own for the field's response): 5.6 min on 16 vCPUs (AMD EPYC).", "r²SCAN+rVV10 single point with band energies (16 atoms, 3×3×3 k-mesh, bands at 56 k-points): 29 s on 16 vCPUs (AMD EPYC).", "Together these used 2.8 vCPU-hours."]}}